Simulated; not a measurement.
{"formula": "CdSb2", "space_group": "P-3m1", "property": "relaxed structure and formation energy", "method": {"name": "r²SCAN+rVV10", "program": "dft"}, "notes": ["A learned potential took the relaxation's first steps, and DFT finished it. No distortion of lower symmetry was looked for, except any that an order of spins or orbitals brings, so the crystal may be unstable against one.", "The values with spin–orbit coupling rest on a further run, with no atom moved. All the others leave it out.", "The hull is built from a list of measured and predicted phases of these elements, in the same method. Most of those were relaxed by a learned potential and then loosely by DFT, which in a few left the potential's cell as it was.", "The states at the Fermi level are averaged over about 0.1 eV.", "The formation energy is relative to hcp Cd and rhombohedral Sb."], "values": {"formation_energy_eV_per_atom": 0.053, "energy_above_hull_meV_per_atom": 108, "cohesive_energy_eV_per_atom": 2.25, "band_gap_eV": 0.0, "states_at_fermi_level_per_eV_per_atom": 0.41, "unenhanced_sommerfeld_coefficient_mJ_per_K2_per_mol_of_atoms": 0.97, "density_g_per_cm3": 7.13, "volume_Å3_per_atom": 27.63, "magnetic_order": "none", "formation_energy_with_spin_orbit_eV_per_atom": 0.055, "band_gap_with_spin_orbit_eV": 0.0, "states_at_fermi_level_with_spin_orbit_per_eV_per_atom": 0.41, "dimensions_of_bonding": 3, "is_polar": false, "nearest_neighbours_Å": {"Sb–Sb": 2.99, "Cd–Sb": 3.05}, "neighbours": {"Cd": "6 Sb at 3.05 Å [octahedron, angles 87 to 93°]", "Sb": "3 Sb at 2.99 Å and 3 Cd at 3.05 Å"}, "lowest_mixture_of_other_formulas": [{"formula": "CdSb", "space_group": "Pbca", "share_of_atoms": 0.667, "formation_energy_eV_per_atom": -0.082, "structure_is_from": "the Materials Project"}, {"formula": "Sb", "share_of_atoms": 0.333}], "energy_above_that_mixture_meV_per_atom": 108}, "structure": {"cell": {"a": 4.177, "c": 5.486}, "sites": [["Cd", "1a", 0, 0, 0], ["Sb", "2d", "1/3", "2/3", 0.3392]], "relaxed_in": "r²SCAN+rVV10", "before_relaxation": {"source": "a calculated one from the Alexandria database", "space_group": "P-3m1", "cell": {"a": 4.271, "c": 5.512}, "sites": [["Cd", "1a", 0, 0, 0], ["Sb", "2d", "1/3", "2/3", 0.3419]]}}, "notes_on_the_results": {"notes": ["Another structure of this formula, one built by analogy with a form of CdAs₂, in space group I4_122, lies 88 meV per atom below the crystal. That structure has a formation energy of −0.035 eV per atom and 31.1 Å³ per atom, and is listed with 6 atoms in its primitive cell. On its own mesh of k-points, that structure's gap is 0.1 eV in r²SCAN+rVV10 (a full calculation, which looks between those k-points, may find it up to 1 eV narrower, or closed).", "No lower state came from starting with parallel spins."], "on_the_method": {"known_error": "On compounds with a large volume per atom in our tests, it missed measured formation enthalpies by 0.06 eV per atom and volumes by 1.7% on average. Its competing phases and elements may have used any of our builds. Put on one zero, their energies agreed within 0.13 meV per atom in nine of ten, but about one magnetic run in fifty ended in another state."}}, "run_times": {"relaxation_and_ground_state": ["The learned potential PET-MAD, first guess at the structure, which DFT may not use (3 atoms): 15 s on 4 vCPUs (Intel Xeon).", "r²SCAN+rVV10 single point, 4 runs (3 atoms): from 4 s (525 k-points, spin-polarised, light settings) to 9 s (135 k-points, spin-polarised) on 4 vCPUs, summing to 24 s.", "r²SCAN+rVV10 relaxation (3 atoms, 525 k-points, 5 steps): 13 s on 4 vCPUs (AMD EPYC).", "r²SCAN+rVV10 relaxation (3 atoms, 2,916 k-points, 6 steps): 15 s on 16 vCPUs (AMD EPYC).", "r²SCAN+rVV10 single point with band energies (3 atoms, 700 k-points, bands at 304 k-points): 23 s on 4 vCPUs (Intel Xeon).", "r²SCAN+rVV10 single point with density of states (3 atoms, 2,112 k-points): 28 s on 4 vCPUs (Intel Xeon).", "r²SCAN+rVV10+SOC single point with density of states (3 atoms, 2,112 k-points): 25 s on 16 vCPUs (AMD EPYC).", "Together these used 18 vCPU-minutes."]}}